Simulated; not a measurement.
{"formula": "Ba2In2O5", "space_group": "Ima2", "property": "point defect", "of": {"defect": "K on Ba's site"}, "method": {"name": "HSE06 supercell at one k-point, with the atoms held where r²SCAN left them after a search in PBEsol, and corrected for its size", "program": "VASP 6.6.1, with our DFT code for the band gap and the permittivities, and pydefect 0.10.1 for the correction", "known_error": "Only two deep acceptors' levels were checked, which were 0.06 and 0.13 eV deeper than measured; it binds localised holes less deeply than our study in r²SCAN, by up to 2 eV in the widest gaps."}, "notes": ["Charges from +1 to −1 were calculated, in a supercell of 90 atoms whose images lie 12.6 Å apart. There, at one mean-value k-point, away from Γ, VASP relaxed eight defect structures with PBEsol, and then, with r²SCAN, the best at each charge that the defect held. A relaxation stops, often at its first step in the second functional, once it is predicted to gain under 4 meV more in the first or 8 meV in the second, and that gain is counted. One that runs out of steps may have up to 50 meV left. The size correction (after Kumagai and Oba) uses a static permittivity of 13.0 to 16.7 by axis.", "Only the nearest neighbours are listed, so longer bonds may be left out.", "A shallow level's depth isn't the hybrid's own, since the model takes its mass and permittivity from the study in r²SCAN.", "The remaining notes are on the crystal's structure and ground state.", "The gap of an oxide of Zn, Cd, In or tetravalent Sn in r²SCAN is often half the real one."], "caution": "The crystal's structure or ground state is in some doubt; see the notes after the results.", "values": {"host_band_gap_eV": 2.19, "stable_charges": [0, -1], "further_charges_may_be_stable": true, "transition_levels": [{"charges": "0/-1", "above_valence_band_eV": 0.05, "below_conduction_band_eV": 2.14, "kind": "shallow acceptor"}]}, "structure": {"cell": {"a": 16.709, "b": 6.135, "c": 5.983}, "sites": [["Ba", "8c", 0.1089, 0.0153, 0], ["In", "4a", 0, 0, 0.4952], ["In", "4b", 0.25, 0.5633, 0.0263], ["O", "4b", 0.25, 0.6332, 0.3687], ["O", "8c", 0.0081, 0.7459, 0.2488], ["O", "8c", 0.1371, 0.0537, 0.4742]], "relaxed_in": "r²SCAN", "starting_structure": "a calculated one from the Materials Project"}, "ground_state": {"method": "r²SCAN", "program": "our DFT code", "energy_above_hull_meV_per_atom": 1, "magnetic_order": "none"}, "notes_on_the_results": {"notes": ["VASP then ran HSE06 on two of the defect's structures and on the perfect cell, with the atoms held. Those are the states that were stable in r²SCAN or might become so, and the hybrid hasn't tested any other charge. The valence-band top is the perfect cell's highest level, moved by r²SCAN's step from its k-point to the true top, and the gap of 2.2 eV is HSE06's by our DFT code.", "As the Fermi level rises through the gap, the defect's charge goes from 0 to −1. (0/−1) is shallow: no deeper state of its hole was found, and a hydrogen-like model with a calculated band mass of 0.71 free-electron masses binds it by roughly 0.048 eV. No positive state was found to be stable in the gap (but no starting structure put a second hole into the first one's distortion).", "Counting from the valence-band top, the study from r²SCAN's energies, in the same gap, has (0/−1) at 0.29 eV. That study's energy at a charge of 0 isn't plain r²SCAN's, whose self-interaction tends to spread a carrier. The trapped hole's energy is taken from its orbital, as calculated in the same structure without that carrier.", "At a charge of −1, it has 8 O at 2.65 to 3.34 Å, where Ba had 8 O at 2.65 to 3.19 Å.", "The remaining notes are on the crystal's structure and ground state.", "Learned potentials relaxed some other structures of this formula and put them higher, and DFT didn't calculate them, so one may still be lower."]}, "run_times": {"this_property": ["Our DFT code, r²SCAN single point (18 atoms, 32 k-points): 19 s on 4 vCPUs (Intel Xeon Platinum 8375C).", "Our DFT code, HSE06 single point (18 atoms, 64 k-points): 1.8 min on 16 vCPUs (AMD EPYC).", "Our DFT code, r²SCAN single point with band energies (18 atoms, 64 k-points, bands at 4 k-points): 21 s on 4 vCPUs (AMD EPYC).", "Our DFT code, r²SCAN DFPT Γ-point phonons, permittivity and Born charges with their ground state (18 atoms, 72 k-points, further k-points of its own for the field's response): 2.1 min on 16 vCPUs (Intel Xeon).", "pydefect, finite-size charge corrections, 20 runs: 2 to 3 s each on 4 vCPUs, summing to 52 s.", "Its runs, timed or not, include those on the perfect crystal, and the semilocal search for the defect's structures."]}}